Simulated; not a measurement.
{"property": "capture of carriers at a defect's level", "host": "β-Ga₂O₃", "formula": "Ga2O3", "space_group": "C2/m", "defect": "C on a site of O next to Mg on a site of Ga", "symbol": "C_O–Mg_Ga", "level": "(+3/+2)", "lies_on": "site 1 of O's 3 kinds (3 Ga at a mean 1.91 Å in the crystal) and site 2 of Ga's 2 kinds (6 O at a mean 2.00 Å in the crystal)", "series": ["Capture at the levels of C_O–Mg_Ga in β-Ga₂O₃", "Capture at the (+3/+2) level of C_O in β-Ga₂O₃, alone and with a neighbouring defect", "Capture at the (+3/+2) level of Mg_Ga in β-Ga₂O₃, alone and with a neighbouring defect"], "method": "Every value is calculated by DFT, and not measured, in our plane-wave PAW DFT code. Each is under its method's name: the screened hybrid HSE06; DD-r²SCAN, which is r²SCAN with a share of 1/ε∞ = 0.265 of unscreened exact exchange; the middle-range hybrid HISS; or plain r²SCAN, whose gap is too narrow. The cell has 170 sites, on r²SCAN's lattice, with one mean-value k-point and smooth cutoffs centred on 510 eV (HSE06 and HISS) and 540 eV (DD-r²SCAN and r²SCAN). Each charge's start came from a search of many sites, shapes and spins in r²SCAN and HSE06, on an earlier build. HSE06 relaxed those starts. To find two states that a downhill path joins, one charge's structure is then given the other charge and relaxed. Each method relaxed both states at those spins, and followed each along the line through the minima, with closed shells kept unpolarised. Lower electronic states were searched for at both minima's structures, and not at the other points. The points take a looser SCF tolerance than the default, which moved a test's energy by under 0.2 meV. Where the carrier leaves its orbital on the defect, the difference of the two curves is extended as a straight line. Levels have Kumagai and Oba's correction (Phys. Rev. B 89, 195205), and count from that method's own band edges. The ions beyond the cell are added, as a second vibration that a point charge displaces, to the relaxation energies, Huang–Rhys factors, light, barriers and cross-sections. Cross-sections follow Alkauskas, Yan and Van de Walle (Phys. Rev. B 90, 075202), on each method's anharmonic curves. All take HSE06's electron–phonon coupling with the bands within 26 meV of the edge, uncorrected for the cell's charge, and a point charge's Sommerfeld factor at HSE06's harmonic mean mass. That analysis is by our own code. There is no spin–orbit coupling, dispersion term, vibrational entropy or narrowing of the gap by vibrations.", "lab_check": {"result": "This kind missed most of the marks that were set before it was compared with measurements. Only its levels passed. The figures are HSE06's, mostly for Si, Ge and GaN, and no gate oxide or silicon nitride was checked.", "levels": "Passed in HSE06 and DD-r²SCAN, and missed in the other two. 55 of 57 were found, and missed by 0.13 eV on average (10% of the gap), and by up to 0.67. DD-r²SCAN's missed by 0.13, HISS's by 0.18 and r²SCAN's by 0.28. Differences within a host missed by 0.14 eV, which is 90% of their mean size, though those over 0.2 eV had the right sign in 93% of pairs. The only three in oxides (Ga₂O₃ and ZnO) were all about 0.4 eV too shallow (34 to 71% of their depth). HSE06's gaps of GaN and AlN are 8% too narrow, and the other hybrids' 5 to 16% too wide. Oxides' gaps may be further off.", "relaxation_energies": "Missed. 20 were too large by 0.17 eV on average (53% of the measured mean), as an offset and not a factor, and the other hybrids' were larger still. In GaN about 0.07 eV of that comes from how the measured ones are defined. Changes within a host were good to 28%, and those over 0.1 eV had the right sign in 96% of pairs. Ten phonon energies were 37% too low, largely as they leave out the ions beyond the cell.", "light": "Missed. All 16 energies were too low, by 0.45 eV on average (17%; DD-r²SCAN's missed by 12% and HISS's by 11%) and by up to 1.3 in ZnO, though changes over 0.2 eV within a host all had the right sign. Ten widths in GaN were within 11% on average, but their order was unreliable.", "cross_sections": "Missed badly. 30 of 44 got a value. The 16 that release under three times their relaxation energy were off by a median factor of 10, and by up to 10⁵. The other 14 were off by a median factor of about 6,000, and by up to 10¹⁰ or more, nearly all too low, as were all 7 at attractive centres.", "barriers": "Missed. The cross-sections' own had a value for only 11, which missed by 0.02 eV on average, or as much as their size. Of the 16 classical barriers on the curves, 8 were under 0.1 eV, and the rest were 0.12 to 2.3 eV. So a high barrier or a small cross-section here doesn't show that the real capture is slow."}, "known_error": "A random sample, of 69 levels of 25 defects, was repeated in HSE06 in a cell about twice as large, at one k-point. In gaps over 2 eV the levels moved by 0.3% of the gap on average, the relaxation energies by 1.5% of their mean and the barriers by 5% of theirs. In narrower gaps those were 1.3%, 7% and 27%, the last mostly in a few cases. Cross-sections typically moved under twofold, but at worst by over 10⁵ (in Ge). By the later, fuller set of those repeats, about one in nine distances between the minima, and one in seven Huang–Rhys factors, moved by 10% or more. Searching 26 crossings in all coordinates changed their barriers by about 20% of their mean, and lowered 5 by over 0.1 eV. In a small cell, VASP's HSE06 repeated 172 sums of the two relaxation energies to 0.3% of their mean in the wider gaps, and to 0.5% in the narrower. In one more it ended in another electronic state, and was 55% higher. A barrier that rests on an extended curve is rough. Searching 61 defects again, with three times the random moves, found a lower state at 7 of their 183 stable charges (4%).", "definitions": "Q is the mass-weighted distance along the straight line from the higher charge's minimum (x = 0) to the lower's (x = 1). A charge's relaxation energy is its energy at the other's structure above its own minimum. Its phonon energy is from the cell's curvature along Q about that minimum, and its Huang–Rhys factor counts the phonons in its relaxation. A barrier on the curves is the least classical energy at which the two states meet, with the carrier at its band's edge. Tunnelling or a crossing off the line can make a real activation energy far lower, and a repulsive centre's field adds to it. Marcus's is (released − λ)²/4λ, for the mean relaxation energy λ, where the two are within twofold. A capture is inverted if it releases more than the final charge's relaxation energy. Light's energies are vertical ones, between the level and that band's edge. They're given where they lie in the gap and both charges keep the carrier on the defect, and don't show that it glows. A width is at half height, for a Gaussian. It takes one vibration along the line for all those in the cell, and so is narrower than they would give wherever soft and stiff ones both take part. A cross-section is for direct capture by many phonons alone, into one final structure, and is the coefficient over √(3kT/m), with the density-of-states mass. It leaves out capture through excited or hydrogen-like states, other vibrations, Auger capture and light, so a real one can be far larger. The carrier is taken to be in its band, though many oxides trap holes by themselves. A host's atom between the sites, with an empty site beside it, has sometimes just swung aside by about 1 Å, with its bonds whole. A small v is a vacancy.", "notes_with_values_in_HSE06_unless_they_name_another_method": ["In this host HSE06 traps a hole with no defect, about 0.24 eV from its band's edge. So a defect binds one only by as much as its level is deeper than that.", "Some of these results are doubtful; see the notes after them."], "band_gap_eV": {"HSE06": 4.21, "DD-r²SCAN": 5.54, "HISS": 5.39, "r²SCAN": 3.02}, "level_above_valence_band_eV": {"HSE06": 2.38, "DD-r²SCAN": 2.99, "HISS": 3.0, "r²SCAN": 1.42}, "distance_between_the_minima_u½Å": {"HSE06": 6.6, "DD-r²SCAN": 2.98, "HISS": 2.98, "r²SCAN": 7.08}, "longest_move_of_an_atom_Å": {"HSE06": 0.69, "DD-r²SCAN": 0.21, "HISS": 0.21, "r²SCAN": 0.75}, "part_of_each_relaxation_energy_from_ions_beyond_the_cell_eV": 0.3, "states": [{"charge": 3, "net_spin_μB": 0, "structure_in_HSE06": "One Mg lies on a 6-fold site of Ga, with 5 O at 1.95 to 2.12 Å. One C lies between the sites, with 2 O at 1.26 to 1.30 Å and 1 Ga at 2.05 Å. A 3-fold site of O is empty, 2.20 Å from the Mg and 1.70 Å from the C. Those two atoms are 3.85 Å apart. Of the host's other atoms, these have drawn together: Ga–Ga from 3.61 to 2.83 Å. Of the host's other atoms, these have drawn apart: O–Ga from 1.94 to 2.62 Å, Ga–O from 1.83 to 2.86 Å and Ga–O from 1.94 to 3.01 Å.", "relaxation_energy_eV": {"HSE06": 1.55, "DD-r²SCAN": 1.68, "HISS": 1.71, "r²SCAN": 1.43}, "phonon_energy_meV": {"HSE06": 17, "DD-r²SCAN": 35, "HISS": 35, "r²SCAN": 17}, "Huang_Rhys_factor": {"HSE06": 79.0, "DD-r²SCAN": 43.0, "HISS": 44.0, "r²SCAN": 71.0}}, {"charge": 2, "net_spin_μB": 1, "structure_in_HSE06": "One Mg lies on a 6-fold site of Ga, with 5 O at 1.95 to 2.11 Å. One C lies between the sites, with 2 O at 1.37 to 1.40 Å and 1 Ga at 2.01 Å. A 3-fold site of O is empty, 2.16 Å from the Mg and 1.53 Å from the C. Those two atoms are 3.64 Å apart. Of the host's other atoms, these have drawn apart: O–Ga from 1.94 to 2.58 Å and Ga–O from 1.94 to 2.95 Å.", "relaxation_is_a_rough_one_from_an_extended_curve_in": "HSE06 and r²SCAN", "relaxation_energy_eV": {"HSE06": 1.96, "DD-r²SCAN": 1.62, "HISS": 1.65, "r²SCAN": 1.91}, "phonon_energy_meV": {"HSE06": 33, "DD-r²SCAN": 38, "HISS": 38, "r²SCAN": 32}, "Huang_Rhys_factor": {"HSE06": 54.0, "DD-r²SCAN": 39.0, "HISS": 39.0, "r²SCAN": 53.0}}], "electron_capture": {"reaction": "C_O–Mg_Ga(+3) + e⁻ → C_O–Mg_Ga(+2)", "centre": "attractive", "energy_released_eV": {"HSE06": 1.83, "DD-r²SCAN": 2.55, "HISS": 2.39, "r²SCAN": 1.6}, "barrier_rests_on_an_extended_curve_in": "HSE06, DD-r²SCAN, HISS and r²SCAN", "barrier_on_the_curves_eV": {"HSE06": 0.0, "r²SCAN": 0.02}, "Marcus's_barrier_eV": {"HSE06": 0.0, "DD-r²SCAN": 0.12, "HISS": 0.07, "r²SCAN": 0.0}, "emitted_light_eV": {"DD-r²SCAN": 0.93, "HISS": 0.74}, "its_width_at_0_K_eV": {"DD-r²SCAN": 0.58, "HISS": 0.59}, "absorbed_light_that_frees_the_carrier_eV": {"HSE06": 3.38, "DD-r²SCAN": 4.23, "HISS": 4.11}, "doubts_on_the_cross_section": "A value over 1.6e-13 cm² passes what s-wave scattering allows at 300 K, so it only shows that the capture is very fast.", "direct_multiphonon_cross_section_at_300_K_cm²": {"HSE06": 2.7e-13, "r²SCAN": 1.8e-13}, "in_HSE06": {"coupling_eV_per_u½Å": 0.016, "coupling_taken_at": "C_O–Mg_Ga(+2)", "Sommerfeld_factor_at_300_K": 23.0, "coefficient_at_300_K_cm³_per_s": 6.1e-06, "cross_section_cm²": {"150 K": 6.5e-13, "450 K": 1.6e-13}, "its_activation_energy_near_300_K_eV": -0.03}}, "hole_capture": {"reaction": "C_O–Mg_Ga(+2) + h⁺ → C_O–Mg_Ga(+3)", "centre": "repulsive", "energy_released_eV": {"HSE06": 2.38, "DD-r²SCAN": 2.99, "HISS": 3.0, "r²SCAN": 1.42}, "barrier_on_the_curves_eV": {"r²SCAN": 0.0}, "Marcus's_barrier_eV": {"HSE06": 0.06, "DD-r²SCAN": 0.27, "HISS": 0.26, "r²SCAN": 0.01}, "emitted_light_eV": {"HSE06": 0.83, "DD-r²SCAN": 1.31, "HISS": 1.29}, "its_width_at_0_K_eV": {"HSE06": 0.47, "DD-r²SCAN": 0.63, "HISS": 0.64}, "absorbed_light_that_frees_the_carrier_eV": {"DD-r²SCAN": 4.61, "HISS": 4.65}, "doubts_on_the_cross_section": "In HSE06 the curves cross close to the minimum at which the coupling was taken, where a coupling that is linear in the move vanishes, so the cross-section may be off tenfold or more, mostly by being too small. A point charge overstates the repulsion of so heavy or weakly screened a carrier.", "direct_multiphonon_cross_section_at_300_K_cm²": {"HSE06": "under 1e-24"}, "in_HSE06": {"coupling_eV_per_u½Å": 0.0041, "coupling_taken_at": "C_O–Mg_Ga(+2)", "Sommerfeld_factor_at_300_K": 2.8e-09}}, "agreement_between_methods": {"the_level_lies": {"in the gap's upper half": "HSE06, DD-r²SCAN and HISS", "in the gap's lower half": "r²SCAN"}, "the_lower_barrier_on_the_curves_is": {"the electron's": "HSE06, DD-r²SCAN and HISS", "neither, within 0.05 eV or both too high": "r²SCAN"}, "the_electron's_capture_is": {"not inverted": "HSE06 and r²SCAN", "inverted": "DD-r²SCAN and HISS"}, "the_hole's_capture_is": {"inverted": "HSE06, DD-r²SCAN and HISS", "not inverted": "r²SCAN"}, "range_of_λ_among_the_hybrids_as_percent_of_its_mean": 6}, "atoms_in_HSE06": {"orbital_that_takes_the_carrier": "By Löwdin's projections at x = 0.5 and one k-point, which can make like atoms differ, it has 54% on C1 (mostly p), 14% on O1 (mostly p) and 10% on O2 (mostly p), and 1% on the half of the atoms that is furthest from the defect.", "bonds_and_near_distances_that_change_most_Å_from_+3_to_+2": ["Ga5–O1 2.860 → 1.949", "O1–C1 1.256 → 1.398", "Ga3–O2 2.037 → 1.942", "O2–C1 1.297 → 1.368", "Ga2–O8 2.077 → 2.011", "Ga4–O2 2.252 → 2.194"], "columns": "atom | place at x = 0, in Å from the defect's middle | move to x = 1, in Å | moments at x = 0 and 1, in μB | Bader charges likewise", "nearest_atoms": ["Mg1 | -0.54 -1.56 1.16 | 0.02 0.03 -0.03 | 0.00 0.01 | 1.75 1.75", "C1 | 0.66 1.43 -0.97 | -0.06 -0.13 0.09 | 0.00 0.52 | 1.29 0.60", "O1 | 0.16 2.38 -0.31 | -0.08 0.16 -0.17 | 0.00 0.12 | -1.29 -1.26", "O2 | 1.94 1.42 -1.14 | -0.01 -0.02 -0.01 | 0.00 0.10 | -1.30 -1.28", "O3 | -2.39 -1.36 0.60 | 0.00 0.01 -0.02 | 0.00 0.00 | -1.40 -1.40", "O4 | -0.63 -3.03 2.47 | 0.00 0.02 -0.02 | 0.00 0.00 | -1.40 -1.40", "O5 | -0.08 -2.96 -0.18 | 0.01 0.01 -0.02 | 0.00 0.00 | -1.40 -1.40", "Ga1 | -0.55 0.24 -2.14 | -0.01 -0.03 0.03 | 0.00 0.04 | 1.84 1.83", "O6 | 1.42 -1.31 1.66 | 0.01 -0.01 0.01 | 0.00 0.00 | -1.41 -1.41", "O7 | -0.67 0.15 2.40 | 0.02 0.03 -0.03 | 0.00 0.01 | -1.38 -1.39", "Ga2 | -0.67 1.71 1.39 | 0.09 0.00 -0.12 | 0.00 0.05 | 2.01 2.00", "Ga3 | 2.84 1.65 0.68 | -0.02 -0.01 -0.11 | 0.00 0.02 | 1.97 1.98", "O8 | 1.37 1.64 1.78 | 0.00 0.04 -0.05 | 0.00 0.02 | -1.34 -1.34", "Ga4 | 2.68 0.00 -2.72 | -0.03 0.02 0.03 | 0.00 0.01 | 2.05 2.05", "Ga5 | -0.93 3.23 -2.82 | 0.24 -0.10 0.64 | 0.00 0.03 | 1.96 1.98"]}, "curves_in_HSE06": {"columns": "x | Q in u½Å | the cell's energy in eV above its own minimum, of C_O–Mg_Ga(+3) | of C_O–Mg_Ga(+2). Brackets mark a point that the curve leaves out, as one charge's electrons are changing their state there or before it, and a dash one that wasn't obtained.", "points": ["-0.98 | -6.46 | 2.676 | (4.256)", "-0.78 | -5.17 | 1.462 | (3.051)", "-0.57 | -3.75 | 0.656 | (2.252)", "-0.33 | -2.20 | 0.193 | (1.791)", "0.00 | 0.00 | 0.000 | (1.550)", "0.17 | 1.10 | 0.037 | 1.347", "0.33 | 2.20 | 0.137 | 1.032", "0.50 | 3.30 | 0.292 | 0.699", "0.67 | 4.40 | 0.507 | 0.378", "0.83 | 5.50 | 0.807 | 0.117", "1.00 | 6.60 | 1.252 | 0.000", "1.19 | 7.87 | 2.135 | 0.265", "1.28 | 8.45 | 2.765 | 0.639", "1.39 | 9.15 | 3.876 | 1.462", "1.48 | 9.76 | 5.317 | 2.676"]}, "host_crystal": {"primitive_cell_Å": ["0.0000 3.0398 0.0000", "-1.3888 0.0000 5.6410", "6.1283 -1.5199 0.0022"], "supercell_matrix": [[-2, -2, -1], [-4, 1, 0], [1, -1, -2]], "nearest_image_Å": 12.6, "means_over_directions_in_r²SCAN": {"optical_permittivity": 3.78, "static_permittivity": 11.0, "mean_longitudinal_optical_phonon_meV": 80}, "masses_of_one_band_and_valley_in_HSE06": {"electron": {"density_of_states": 0.27, "harmonic_mean": 0.27}, "hole": {"density_of_states": 3.7, "harmonic_mean": 3.6}}}, "notes_on_the_results": {"notes_with_values_in_HSE06_unless_they_name_another_method": ["In C_O–Mg_Ga(+3), C has left its site.", "The search for starts, in HSE06 or r²SCAN, met a state a little under its own lowest C_O–Mg_Ga(+3), at this charge or another, in which the host had rearranged further or another defect had formed. That state wasn't taken as a start.", "In C_O–Mg_Ga(+2), C has left its site.", "In HSE06 and r²SCAN an atom moves by over 0.6 Å, so one straight vibration describes the change only roughly.", "In DD-r²SCAN and HISS an atom ended over 0.25 Å from its start, so the values are for another structure than HSE06's."]}, "run_times": ["HSE06 relaxation and search for lower electronic states in our DFT code, 3 runs (170 atoms): 26 to 43 s each on one H100.", "HSE06 in our DFT code: both charges' relaxations, the points of both curves, and the searches for lower electronic states (170 atoms): 212 s on one H100.", "HSE06 relaxation of the perfect supercell, and band edges in the primitive cell, in our DFT code (170 atoms): 19 s on one H200.", "HSE06 electron–phonon couplings with the band edges in our DFT code (170 atoms): 113 s on one H100.", "DD-r²SCAN in our DFT code: both charges' relaxations, the points of both curves, and the searches for lower electronic states (170 atoms): 231 s on one H100.", "DD-r²SCAN relaxation of the perfect supercell, and band edges in the primitive cell, in our DFT code (170 atoms): 17 s on one H200.", "HISS in our DFT code: both charges' relaxations, the points of both curves, and the searches for lower electronic states (170 atoms): 252 s on one H100.", "HISS relaxation of the perfect supercell, and band edges in the primitive cell, in our DFT code (170 atoms): 51 s on one H200.", "r²SCAN in our DFT code: both charges' relaxations, the points of both curves, and the searches for lower electronic states (170 atoms): 1,060 s on 32 vCPUs (Intel Xeon 6975P-C).", "r²SCAN relaxation of the perfect supercell, and band edges in the primitive cell, in our DFT code (170 atoms): 20 s on 32 vCPUs (AMD EPYC)."]}